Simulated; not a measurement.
{"formula": "CsNiI3", "space_group": "P6_3/mmc", "property": "relaxed structure and formation energy", "method": {"name": "r²SCAN+U+rVV10 (U = 2.4 eV on Ni)", "program": "our DFT code", "known_error": "On oxides and halides with a U in our tests, it missed measured formation enthalpies by 0.03 eV per atom and volumes by 2% on average. Its competing phases and elements may have used any of our builds. Put on one zero, their energies agreed within 0.13 meV per atom in nine of ten, but about one magnetic run in fifty ended in another state."}, "notes": ["A learned potential took the relaxation's first steps, and DFT finished it. No distortion of lower symmetry was looked for, except any that an order of spins or orbitals brings, so the crystal may be unstable against one.", "The values with spin–orbit coupling rest on a further run, with no atom moved and the spins started along c. All the others leave it out. In our tests on six compounds, our DFT code and VASP differed by 0.01 eV per atom on average in the coupling's effect on the formation energy.", "The hull is built from a list of measured and predicted phases of these elements, in the same method. Most of those were relaxed by a learned potential and then loosely by DFT, which in a few left the potential's cell as it was.", "The energies of the metals with a U, and of O₂, F₂ and Cl₂, each have a shift that is fitted to measured formation enthalpies.", "The formation energy is relative to bcc Cs, Ni's fitted energy and solid I₂.", "Our list of phases has no other structure of this formula, so none was compared.", "Its gap is called direct or indirect in the zone of the magnetic cell, which is twice as large as the crystal's primitive cell and folds its bands.", "In our tests on five chlorides and bromides, the gap in r²SCAN with a U was up to 1.5 eV too narrow.", "With spin–orbit coupling a gap in r²SCAN+U+rVV10 is usually too narrow, so it needn't be nearer the real one than the gap without.", "r²SCAN+U+rVV10 can choose the wrong magnetic order, or give one to a crystal that really has none."], "caution": "Some of these results are doubtful; see the notes after them.", "values": {"formation_energy_eV_per_atom": -0.892, "energy_above_hull_meV_per_atom": 0, "band_gap_eV": 1.8, "gap_is_direct": true, "least_direct_gap_eV": 1.8, "density_g_per_cm3": 5.14, "volume_Å3_per_atom": 37.01, "magnetic_order": "antiferromagnetic", "kind_of_order_is_decided_in_this_method": true, "net_moment_μB_per_formula_unit": 0.0, "formation_energy_with_spin_orbit_eV_per_atom": -0.878, "band_gap_with_spin_orbit_eV": 1.69, "dimensions_of_bonding": 3, "is_polar": false, "nearest_neighbours_Å": {"Ni–I": 2.78, "Cs–I": 3.99}, "neighbours": {"Cs": "12 I (6 at 3.99 and 6 at 4.12 Å) [CsI₁₂ anticuboctahedron]", "Ni": "6 I at 2.78 Å [NiI₆ octahedron]", "I": "2 Ni at 2.78 Å (74° apart) and 4 Cs (2 at 3.99 and 2 at 4.12 Å)"}, "shortest_distances_of_other_pairs_Å": {"Ni–Ni": 3.35}, "lowest_mixture_of_other_formulas": [{"formula": "NiI2", "space_group": "R-3m", "share_of_atoms": 0.6, "formation_energy_eV_per_atom": -0.283, "structure_is_from": "the Materials Project"}, {"formula": "CsI", "space_group": "Pm-3m", "share_of_atoms": 0.4, "formation_energy_eV_per_atom": -1.802, "structure_is_from": "the Materials Project"}], "energy_above_that_mixture_meV_per_atom": -2}, "measured": ["Measured at 100 K: a = 7.947 Å and c = 6.657 Å (Raw et al., Journal of Solid State Chemistry, 2012; COD 1562946). The relaxed volume is 1.6% larger. In the measured cell, the relaxed fractional coordinates put every atom within 0.01 Å of its measured place.", "Measured: optical gap 1.47 eV (powder, diffuse reflectance).", "Measured: volume 36.41 Å³/atom (100 K, diffraction)."], "structure": {"cell": {"a": 7.987, "c": 6.699}, "sites": [["Cs", "2c", "1/3", "2/3", 0.25], ["Ni", "2a", 0, 0, 0], ["I", "6h", 0.84, 0.68, 0.25]], "relaxed_in": "r²SCAN+U+rVV10 (U = 2.4 eV on Ni)", "before_relaxation": {"source": "a measured one from the Crystallography Open Database", "space_group": "P6_3/mmc", "cell": {"a": 7.947, "c": 6.657}, "sites": [["Cs", "2c", "1/3", "2/3", 0.25], ["Ni", "2a", 0, 0, 0], ["I", "6h", 0.8405, 0.681, 0.25]]}}, "notes_on_the_results": {"notes": ["Through its 6 I, Ni shares faces with 2 Ni. That count leaves out Cs.", "The relaxed crystal is itself among the listed phases, and the Materials Project or the COD lists a sample in its space group.", "Occupations of the d shells' natural orbitals, out of 1 for each spin, with U = 2.4 eV on Ni: Ni, majority 1.00 × 5 and minority 1.00 × 3, 0.24 × 2.", "Its band edges weren't searched for again with spin–orbit coupling, so its gap with that may be too wide."]}, "run_times": {"relaxation_and_ground_state": ["Our DFT code, r²SCAN+U+rVV10 single point, 8 runs: from 10 s (10 atoms, 3×3×3 k-mesh, light settings) to 37 s (20 atoms, 18 k-points, spin-polarised, light settings) on 4 vCPUs (AMD EPYC), summing to 2.6 min.", "Our DFT code, r²SCAN+U+rVV10 single point, 3 runs (20 atoms, spin-polarised, light settings): from 13 s (24 k-points) to 20 s (32 k-points) on 16 vCPUs (AMD EPYC), summing to 48 s.", "Our DFT code, r²SCAN+U+rVV10 relaxation, 4 runs (spin-polarised): from 14 s (10 atoms, 36 k-points, 6 steps) to 1.7 min (20 atoms, 108 k-points, 5 steps) on 16 vCPUs (AMD EPYC), summing to 2.5 min.", "Our DFT code, r²SCAN+U+rVV10 single point with band energies, 3 runs (20 atoms, spin-polarised): from 22 s (8 k-points, bands at 10 k-points) to 56 s (108 k-points, bands at 36 k-points) on 16 vCPUs (AMD EPYC), summing to 1.9 min.", "Our DFT code, r²SCAN+U+rVV10+SOC single point with band energies (20 atoms, 8 k-points, bands at 10 k-points): 5.9 min on 16 vCPUs (AMD EPYC).", "Together these used 3.1 vCPU-hours."]}}